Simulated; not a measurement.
{"formula": "YCu5Au7", "space_group": "Imm2", "property": "optical response and colour of a metal", "method": {"name": "r²SCAN", "program": "dft", "known_error": "In our tests on 21 metals, its reflectance near 633 nm missed the measured one by 4 percentage points in the median, but by 19 to 28 in copper, TiN and AuAl₂, and in an earlier test by 38 in VN."}, "notes": ["The spectrum is that of independent particles, without local fields or spin–orbit coupling. The free electrons' damping isn't calculated, but taken as 0.1 eV. The transitions between bands are smeared by 0.1 eV, and their lifetimes, which would smooth peaks and dips, are left out.", "A reflectance is a flat surface's at normal incidence, and the colour is that of its mirror reflection in daylight. They and ε are means over polarisations. The film is free-standing and has that mean ε, and the sunlight is AM1.5G. The sphere is far smaller than the wavelength, and a value for a range is a mean over photon energy.", "r²SCAN puts the filled d bands of Cu and Au too high, so any transitions from them begin too low, in a true metal by some tenths of an eV.", "The lowest plasmon is taken as the first energy at which ε₁ rises through zero with an ε₂ under 2, or under 5 if that zero is sharp."], "values": {"unscreened_plasma_energy_of_free_electrons_eV": 4.99, "least_unscreened_plasma_energy_over_polarisations_eV": 4.41, "polarisation_of_plasmon_and_onset": "along c", "lowest_plasmon_eV": null, "interband_onset_eV": null, "reflectance_percent": {"450 nm": 53, "550 nm": 59, "633 nm": 71, "650 nm": 73}, "permittivity_at_633_nm": {"ε1": -11, "ε2": 11}, "interband_ε2": {"0.5 eV": 126, "0.75 eV": 90, "1 eV": 50, "1.25 eV": 27, "1.5 eV": 18, "2 eV": 11, "3 eV": 10, "5 eV": 4.7}, "plasmonic_quality_−ε1/ε2_at_633_nm": 1.0, "colour_CIELAB": {"L*": 82, "a*": 5, "b*": 8, "C*": 9}, "sunlight_absorbed_by_an_opaque_piece_percent": 28, "daylight_through_a_10_nm_film_percent": 35, "width_of_hyperbolic_range_eV": 0.0, "absorption_of_a_small_sphere_in_water_um2_per_um3": {"400 to 700 nm": 23, "700 to 1350 nm": 2.8}, "mean_interband_ε2_from_800_to_2500_nm": 57}, "structure": {"cell": {"a": 5.17, "b": 8.994, "c": 9.017}, "sites": [["Y", "2a", 0, 0, 0], ["Cu", "2b", 0, 0.5, 0.2603], ["Cu", "8e", 0.2485, 0.2545, 0.2423], ["Au", "2a", 0, 0, 0.3398], ["Au", "2a", 0, 0, 0.6674], ["Au", "2b", 0, 0.5, 0.7198], ["Au", "4d", 0, 0.2999, 0.4869], ["Au", "4d", 0, 0.3394, 0.9972]], "relaxed_in": "r²SCAN", "starting_structure": "a calculated one from the Alexandria database"}, "ground_state": {"method": "r²SCAN", "program": "dft", "energy_above_hull_meV_per_atom": 6, "magnetic_order": "none"}, "notes_on_the_results": {"notes": ["The free electrons' plasma energy is 4.99 eV (4.4 along a, 5.2 along b and 5.3 along c). The plasmon is given for light polarised along c, where the crystal conducts best. That polarisation's ε₁ first rises through zero at 6.64 eV, but with an ε₂ of 3.3 that is too damped to count as a plasmon. With such a loss a zero counts only if its width is under a fifth of its energy, and this one's width is 5.90 eV. That polarisation has no plasmon up to 22 eV.", "For light polarised along c, the ε₂ of the transitions between bands is already over 1 at 0.3 eV, the lowest energy that is looked at, so no onset is given.", "At 633 nm, depending on the polarisation, it reflects 66% along a, 73% along b and 74% along c, a contrast of 9 points by the unrounded values.", "The absorption of a small sphere of it in water has no strong, clear peak between 0.5 and 5 eV, but rises to 97 μm² per μm³ by 5 eV. The sphere's plasmon needs ε₁ near −3.5 and a small ε₂.", "From 6.65 eV to 7.73 eV, ε₁ is negative for one polarisation and positive for another. But to count as hyperbolic it has to be larger in size than ε₂ in both, and no such range is 0.05 eV wide. Within that stretch it comes nearest at 7.10 eV, where ε is −0.31 + 3.2i along a, 0.05 + 3.1i along b and 0.31 + 3.1i along c."]}, "run_times": {"this_property": ["r²SCAN single point with independent-particle optics (13 atoms, 320 k-points, 80-point k-mesh for the optics, 189 bands, k·p interpolation between the k-points): 1.9 min on 4 vCPUs (AMD EPYC)."]}}